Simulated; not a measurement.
{"formula": "ScFeGe3", "space_group": "Pbcm", "property": "Bader charges", "method": {"name": "r²SCAN, with Bader's analysis of the density", "program": "our DFT code", "known_error": "In our tests on over 100 crystals, our DFT code's and VASP's mean charges of an element differed by 0.01 e in the median, and by about 0.3 e at most, in perchlorates, where our DFT code's match a calculation with all the electrons."}, "notes": ["Sites are numbered by element in the order of the structure's list, and are given only where an element's atoms differ by 0.05 e or more.", "A Bader charge is not an oxidation state: in a salt it's usually smaller, and in an alloy it also counts how the atoms share the space.", "Our own script averages the atoms' charges, and gives any maximum of the density on a bond between two like atoms of a non-metal or metalloid to those atoms.", "Electrons between the atoms, as in an electride, count as an atom's unless the density has a maximum there.", "The remaining notes are on the crystal's structure and ground state.", "r²SCAN puts the magnetic metals Cr, Fe and Co too low in energy beside many of their compounds, so one that has been made can seem unstable, most of all where that element is among its competing phases.", "A non-collinear magnetic order, of which none was calculated, may be lower.", "r²SCAN can give a metal moments that are too large, or that the real one lacks, and can choose the wrong order."], "caution": "The crystal's structure or ground state is in some doubt; see the notes after the results.", "structure": {"cell": {"a": 11.65, "b": 5.398, "c": 5.338}, "sites": [["Sc", "4d", 0.1893, 0.0067, 0.25], ["Fe", "4c", 0.4037, 0.25, 0], ["Ge", "4c", 0.9998, 0.25, 0], ["Ge", "4d", 0.2727, 0.5106, 0.25], ["Ge", "4d", 0.4254, 0.8659, 0.25]], "relaxed_in": "r²SCAN", "starting_structure": "a calculated one from the Alexandria database"}, "values": {"mean_charges_e": {"Sc": 1.52, "Fe": 0.13, "Ge": -0.55}, "charges_of_unlike_sites_e": {"Ge1": -0.62, "Ge2": -0.81, "Ge3": -0.23}, "mean_basin_volumes_Å3": {"Sc": 11.3, "Fe": 12.2, "Ge": 20.2}}, "ground_state": {"method": "r²SCAN", "program": "our DFT code", "energy_above_hull_meV_per_atom": 121, "magnetic_order": "antiferromagnetic"}, "notes_on_the_results": {"notes": ["The remaining notes are on the crystal's structure and ground state.", "In its magnetic order, a distortion strains the crystal by up to 0.3% and shifts atoms by up to 0.05 Å, which is averaged out in the structure that is given."]}, "run_times": {"this_property": ["Our DFT code, r²SCAN single point with Bader charges (40 atoms, 160 k-points, spin-polarised): 2.2 min on 16 vCPUs (AMD EPYC)."]}}